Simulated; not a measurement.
{"formula": "V12NiAl3", "space_group": "Pmmm", "property": "magnetic ground state among collinear orders", "method": {"name": "r²SCAN", "program": "dft", "known_error": "On metals of V to Ni other than oxides and halides in our tests, it told rightly whether a magnet has a net moment or is an antiferromagnet in 82 of 96, made strong magnets' net moments 14% too large on average, and gave moments to 13 of 22 that have no magnetic order. Its competing phases and elements may have used any of our builds. Put on one zero, their energies agreed within 0.13 meV per atom in nine of ten, but about one magnetic run in fifty ended in another state."}, "notes": ["The moments are spins alone, and a site's is that within a sphere whose radius is about 0.4 of its atom's shortest bond.", "A label such as V1 counts that element's sites, in the structure's order.", "The polarisation is averaged over about 0.1 eV.", "Moments that are too large can reverse the polarisation's sign, as they do in iron.", "In our tests r²SCAN made most magnetic metals' net moments too large, a few by over half. A weak moment can be several times too large, and even a large one may not be real."], "caution": "Some of these results are doubtful; see the notes after them.", "structure": {"cell": {"a": 4.711, "b": 4.742, "c": 9.552}, "sites": [["V", "2m", 0, 0.2553, 0], ["V", "2n", 0, 0.2362, 0.5], ["V", "2s", 0.5, 0, 0.1145], ["V", "2s", 0.5, 0, 0.3681], ["V", "4x", 0.2541, 0.5, 0.2436], ["Ni", "1f", 0.5, 0.5, 0], ["Al", "1h", 0.5, 0.5, 0.5], ["Al", "2q", 0, 0, 0.2485]], "relaxed_in": "r²SCAN", "starting_structure": "a calculated one from the Alexandria database"}, "values": {"magnetic_order": "ferrimagnetic", "kind_of_order_is_decided_in_this_method": false, "net_moment_μB_per_formula_unit": 0.5, "magnetisation_T": 0.027, "site_moments_μB": {"V1": -0.17, "V2": 0.17, "V3": 0.23, "V4": -0.33, "V5": 0.11, "Ni": 0.14}, "spin_polarisation_at_fermi_level_percent": 5, "list_of_orders": [{"order": "the ground state's order (spins opposed in none of the V3–V3 pairs at 2.19 Å and all of the V3–V4 pairs at 2.42 Å)", "energy_meV_per_magnetic_atom": 0}, {"order": "spins opposed in all of the V3–V3 pairs at 2.19 Å and all of the V3–V4 pairs at 2.42 Å (0.2 μB on only half of the V)", "energy_meV_per_magnetic_atom": 2.3}, {"order": "no moments", "energy_meV_per_magnetic_atom": 2.6}]}, "ground_state": {"method": "r²SCAN", "program": "dft", "energy_above_hull_meV_per_atom": 80}, "notes_on_the_results": {"notes": ["By their coarse meshes of k-points, the list's energies can be several meV off.", "The magnetic order is undecided, since the lowest states are too close to rank with confidence. One of them has no moments, and the values are for another. Spins are parallel out to 2.24 Å, and opposed in all of the V3–V4 pairs at 2.42 Å and in none of the V2–V2 pairs at 2.50 Å. That leaves out the V atoms with smaller moments. DFT often gives a metal weak moments that the real one lacks, so this one's may not be real.", "This is the lowest state found from ten collinear starts. The list's distances and energies, per magnetic atom, are from rougher runs with fewer k-points, on the structure relaxed from parallel spins. Some spins of a parallel start turned over by themselves, so there is no relaxed parallel state to compare with. The atoms that count as magnetic here are half of the V."]}}